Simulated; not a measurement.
{"conductor": "Mo (bcc)", "boundary": "Σ49 (9-14)[11-2] symmetric tilt boundary", "disorientation_deg": 43.6, "series": ["The resistance of grain boundaries in Mo (bcc): symmetric tilt about [11-2]", "The resistance of the Σ49 (9-14)[11-2] symmetric tilt boundary in cubic conductors"], "method": "Landauer transmission at zero bias between two semi-infinite perfect crystals, from plane-wave PAW DFT in our DFT code, in r²SCAN, PBEsol and LAK (the meta-GGA of Lebeda, Aschebrock and Kümmel), all on one structure. The junction's potential comes from a slab of 152 atoms, with about 15 Å or more of each crystal, k-points that span 38 Å or more, a Gaussian smearing of 0.1 eV and no search for lower electronic states. The program then solved that slab again with Fermi–Dirac occupations at 300 K, on k-points that it chose for an error of 1% in the resistance (192 inequivalent ones in r²SCAN, where the table of runs counts the first run's). Each crystal's potential comes from a bulk run of its own. The plane waves fade out smoothly around 450 eV in r²SCAN, 300 eV in PBEsol and 570 eV in LAK. The conductance per area, G, is averaged over the electrons' energies at 300 K, with the atoms at rest, and is summed over 548 inequivalent k-points in r²SCAN, which the program refined. With G₁ and G₂ the perfect crystals' ballistic conductances, the specific resistance is 1/G − (1/G₁ + 1/G₂)/2, a formula that takes the arriving electrons' directions to be randomised. 1 fΩ m² is 10⁻¹⁵ Ω m².", "structure_found_by": "The clean boundary is flat, ordered and at 0 K. 668 trials on interatomic potentials, ranked by the learned potential PET-MAD, proposed its forms. r²SCAN relaxed the best in a periodic bicrystal, whose boundaries are about 13 Å apart, and this is the lowest that ended soundly, or the simplest that ties with it. It was then set between two perfect crystals at r²SCAN's lattice, which were held at the offset of that bicrystal's grains, and r²SCAN relaxed the 19 Å between them again, in a slab with about 7 Å or more of each.", "tests": "On 15 ordered grain boundaries in 11 conductors, 25 Å of each crystal in the slab changed the resistance by at most 0.5%. Relaxing a region about 10 Å thicker around each of those boundaries changed its resistance by at most 2%. As a second code, SIESTA with TBtrans repeated 200 of our smaller ordered boundaries in PBEsol, on the same structures and by the same formula. Of those, 95 had a guest, and 183 were drawn at random. It gave no result on 2 more. Our DFT code's whole resistance differed from SIESTA's by a median 1.3%, and by at most 20%.", "lab_check": "This method missed its lab check. As a share of what measured polycrystals show for each boundary crossed, which is itself uncertain by up to twofold, the median resistance of clean coincidence boundaries was about 90% in Al, 20% in Cu and 20% in Ni. Against less certain measurements it was about 50% in Au and 80% in Mo. Aluminium's coherent twin resisted 9 times as much as in its one measurement, in each of two programs. Earlier studies by this method missed too, as real boundaries in bulk metals resisted more than the calculated ones.", "results": {"r²SCAN": {"specific_resistance_fOhm_m2": 0.853, "conductance_per_fOhm_m2": 0.5974, "perfect_crystal's_ballistic_conductance_per_fOhm_m2": 1.22, "percent_of_channels_reflected": 50.9, "program's_estimate_of_the_k_sum's_error_in_the_conductance_percent": 0.8}, "PBEsol": {"specific_resistance_fOhm_m2": 0.817, "conductance_per_fOhm_m2": 0.6199, "perfect_crystal's_ballistic_conductance_per_fOhm_m2": 1.26, "percent_of_channels_reflected": 50.6, "program's_estimate_of_the_k_sum's_error_in_the_conductance_percent": 0.8}, "LAK": {"specific_resistance_fOhm_m2": 0.901, "conductance_per_fOhm_m2": 0.5705, "perfect_crystal's_ballistic_conductance_per_fOhm_m2": 1.17, "percent_of_channels_reflected": 51.4, "program's_estimate_of_the_k_sum's_error_in_the_conductance_percent": 0.8}}, "range_across_methods_as_percent_of_their_mean": 9.9, "resistivity_that_one_such_boundary_across_a_line_every_10_nm_would_add_uOhm_cm": {"r²SCAN": 8.53, "PBEsol": 8.17, "LAK": 9.01}, "copper_calculated_likewise": {"boundary": "Σ5 (210)[001] symmetric tilt boundary", "specific_resistance_fOhm_m2": {"r²SCAN": 0.142, "PBEsol": 0.14, "LAK": 0.146}, "this_boundary's_over_that": {"r²SCAN": 6.0, "PBEsol": 5.8, "LAK": 6.2}}, "the_boundary": {"about": "In r²SCAN, for the clean boundary in the periodic bicrystal. A bond joins atoms within 3.8 Å. An atom is disturbed if its neighbours lie, as a root mean square, over a tenth of the shortest bond from their places in either grain.", "lattice_constants_A": [3.151, 3.151, 3.151], "energy_J_m2": 2.338, "excess_volume_A3_per_A2": 0.29, "repeat's_area_A2": 49.1, "the_boundary's_plane_is": "no mirror or glide plane", "disturbed_atoms_per_nm2": 34.6, "net_bonds_missing_per_nm2": 12.2, "shortest_distances_A": {"bicrystal": {"Mo–Mo": 2.41}, "bulk": {"Mo–Mo": 2.73}}}, "its_electrons": {"method": "r²SCAN", "percent_reflected_at_0.15_eV_below_the_Fermi_level_at_it_and_0.15_eV_above": [50, 51, 52], "least_and_most_Bader_charge_e": {"between_the_crystals": {"Mo": [-0.22, 0.11]}, "in_the_lower_crystal": {"Mo": 0.01}}}, "structure": {"repeat_in_the_plane_A": [[7.7178, 0.0, 0.0], [-2.5726, 6.3669, 0.0]], "lower_crystal": {"fills_the_heights_below_A": 3.681, "vectors_A": [[-2.5726, 6.3669, 0.0], [-7.7178, 0.0, 0.0], [-1.2863, -2.8586, 0.3183]], "atoms_A": [["Mo", 3.152, 4.425, 6.386]]}, "atoms_between_A": [["Mo", 0.581, 1.829, 3.835], ["Mo", 4.443, 5.334, 4.159], ["Mo", 3.155, 2.479, 4.477], ["Mo", -0.703, 5.988, 4.795], ["Mo", 5.728, 3.129, 5.117], ["Mo", 4.444, 0.271, 5.429], ["Mo", 0.587, 3.777, 5.753], ["Mo", 7.015, 0.918, 6.069], ["Mo", 3.15, 4.429, 6.381], ["Mo", 1.873, 1.571, 6.713], ["Mo", -1.987, 5.071, 7.023], ["Mo", 4.436, 2.212, 7.342], ["Mo", 0.582, 5.724, 7.663], ["Mo", -0.712, 2.865, 7.981], ["Mo", 5.72, 0.004, 8.289], ["Mo", 1.873, 3.513, 8.633], ["Mo", 0.583, 0.663, 8.909], ["Mo", 4.408, 4.151, 9.207], ["Mo", 3.159, 1.304, 9.618], ["Mo", -0.673, 4.814, 9.88], ["Mo", 5.698, 1.916, 10.191], ["Mo", 1.845, 5.46, 10.54], ["Mo", 0.608, 2.646, 10.841], ["Mo", 4.496, 6.17, 11.019], ["Mo", 3.074, 3.194, 11.571], ["Mo", 1.883, 0.302, 11.809], ["Mo", 5.632, 3.806, 11.872], ["Mo", 3.231, 5.513, 13.02], ["Mo", -0.519, 1.848, 13.039], ["Mo", 0.634, 4.735, 13.118], ["Mo", 4.48, 1.419, 13.495], ["Mo", 5.912, 4.377, 14.201], ["Mo", 2.025, 0.83, 14.306], ["Mo", 3.289, 3.578, 14.64], ["Mo", 7.14, 0.151, 15.038], ["Mo", 0.72, 3.006, 15.259], ["Mo", 1.954, 5.853, 15.591], ["Mo", 5.848, 2.317, 15.895], ["Mo", -0.547, 5.2, 16.245], ["Mo", 3.29, 1.688, 16.516], ["Mo", 4.546, 4.542, 16.9], ["Mo", 0.703, 1.043, 17.19], ["Mo", 1.997, 3.892, 17.497], ["Mo", 5.842, 0.384, 17.83], ["Mo", -0.58, 3.246, 18.136], ["Mo", 0.709, 6.106, 18.457], ["Mo", 4.571, 2.589, 18.763], ["Mo", -1.86, 5.45, 19.091], ["Mo", 1.997, 1.946, 19.404], ["Mo", 3.279, 4.806, 19.735], ["Mo", 7.142, 1.297, 20.05], ["Mo", 0.71, 4.154, 20.369], ["Mo", 4.569, 0.648, 20.688], ["Mo", 5.856, 3.507, 21.001], ["Mo", 1.999, -0.003, 21.322], ["Mo", 3.284, 2.856, 21.639], ["Mo", 4.57, 5.712, 21.96], ["Mo", 0.708, 2.204, 22.281]], "upper_crystal": {"fills_the_heights_above_A": 22.436, "vectors_A": [[2.5726, -6.3669, 0.0], [7.7178, 0.0, 0.0], [1.2863, 2.8586, 0.3183]], "atoms_A": [["Mo", 1.993, 1.942, 19.413]]}}, "run_times": ["r²SCAN relaxation between two leads, in our DFT code (102 atoms): 18 s on one H200.", "r²SCAN transmission in our DFT code (152 atoms): 611 s on one H200.", "PBEsol transmission in our DFT code (152 atoms): 474 s on one H200.", "LAK transmission in our DFT code (152 atoms): 2,270 s on one H200."]}